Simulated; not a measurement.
{"series": "Hyperfine couplings: added H atoms in amorphous In–Ga–Zn oxides in which Zn is 1/4 of the cations", "what_changes": "how much of the rest is Ga, in place of In, and the rate of cooling where the members' names differ in it", "about": "These values are gathered from the members' own records, and the series may have further members that aren't given here. A pair of members is compared in the methods that have both. The methods disagree on it if two put it in opposite orders, each by more than any stated margin, and it's otherwise too close to tell if one is within that margin. Signs are counted likewise. A percentage is null where the mean size is within the margin. Agreement between methods doesn't show that they're right.", "quantities": [{"quantity": "the mean over a film of the standard deviation of the whole ESR pattern at charge 0 (with a neutral H atom or a hole on O), in mT", "methods_and_checks": ["Plane-wave PAW DFT in VASP 6.6.1, with the potentials In_d, Ga_d_GW, Zn, O and H, at 450 eV, in a periodic amorphous cell of about 72 metal atoms, made self-consistent at the one k-point (¼, ¼, ¼). Each run begins with a rough one in PBEsol, which in a charged cell gives a BRMIX warning, as it starts from neutral atoms. Every run is a single point at a structure that r²SCAN relaxed in our DFT code, in a cell that a learned potential had quenched. A defect's structure is a minimum from a search about one site. It needn't be the lowest there, nor its charge the stable one. The cell has one defect for about 100 O, and a uniform background cancels any charge. Its O are matched to the perfect film's by the least movement, which also names any vacant site, and a distance from the defect is from the nearest of that site and its H. r²SCAN and LAK are meta-GGAs, and HSE06 is a screened hybrid. A hyperfine coupling, as ESR or ENDOR sees it, is between the cell's one unpaired electron and a nucleus, with the atoms at rest, scalar relativity and no spin–orbit coupling. It has an isotropic (Fermi contact) part and a dipolar one, and its principal values include both. The core's polarisation is included for O, and left out for the metals. The nuclear g-factors are 5.586 for ¹H, −0.758 for ¹⁷O, 1.231 for ¹¹⁵In, 1.344 for ⁶⁹Ga and 0.350 for ⁶⁷Zn, from PySCF's table. An atom's spin is that within its own sphere, so the atoms' spins add up to less than one, and H's small sphere holds only about 37% of a neutral H atom's. The spread is the share of the atoms over which the spin lies, by the participation ratio of their spins' sizes. The pattern's standard deviation is that in field of all the ESR lines together, resolved splittings included, from the couplings of all the cell's In, Ga and H, taken as those isotopes, over all directions, at a g of 2 and in a much greater field. It isn't one line's width, and where one nucleus gives most of it, ESR may see separate lines. In, Ga and Zn count as bonded to O within 2.65, 2.35 and 2.5 Å, and to H within 2.45, 2.2 and 2.25, and H to O within 1.3. Such a form is almost never the stable one, and many sites have none. Of about 2,100, 99% lay over the mean of the two neighbouring charges in HSE06, and a neutral H atom by 1.7 to 3.2 eV. In eight small radicals in r²SCAN, each element's largest principal values were on average within 3% of those of PySCF with all electrons. In another, whose spin lies in a p orbital of O, r²SCAN's isotropic part there was 50% too large, and HSE06's 4%. At a Zn with spin in its d shell, the core's term that is left out can exceed the isotropic coupling. In six defects' cells in r²SCAN, four k-points moved the largest isotropic coupling by at most 3%, though in three the gap closed, so a larger cell, which wasn't tried, might not hold the electron so. LAK's and HSE06's values are at r²SCAN's structure, and would differ at their own. No second code has repeated a film. Against the largest principal values at ten nuclei, of interstitial Zn in ZnSe, H in CaF₂, muonium in MgO and the radicals ZnH, GaO and InO, HSE06's median miss was 5%, with eight within 30%, which passes our bars of 15% and three quarters. r²SCAN's was 5%, and LAK's 6%. But the only Ga and In among them, in GaO and InO, were 46 and 68% too small in HSE06, 30 and 44% in r²SCAN, and 10 and 12% in LAK. We found no measured coupling of a vacancy, or in a film. Sites with no such form, which can be most of them, give no value. Two sites that lead to one form count once, and a quantity is over those that have it in all its methods. The methods share their atoms, so they can agree on a difference that is only the sample's scatter."], "members": [{"member": "In:Ga:Zn = 2:1:1, cooled at 10 K/ps", "note": "Over 5 values, with a standard error of about 8.5. In 2, the form relaxes to another structure in HSE06, and ionises.", "r²SCAN": 28.3, "LAK": 26.7, "HSE06": 33.7}, {"member": "In:Ga:Zn = 1:2:1, cooled at 10 K/ps", "note": "Over 9 values, with a standard error of about 1.2. In 1, the form relaxes to another structure in HSE06, and ionises. In 3, the form relaxes to another structure in HSE06.", "r²SCAN": 19.6, "LAK": 19.6, "HSE06": 20.3}], "agreement": {"margin": 12.0, "all methods": {"on_each_member's_sign": {"agree": 2, "disagree": 0}, "on_each_pair's_order": {"agree": 0, "disagree": 0, "too_close_to_tell": 1}}, "LAK against r²SCAN": {"on_each_member's_sign": {"agree": 2, "disagree": 0}, "on_each_pair's_order": {"agree": 0, "disagree": 0, "too_close_to_tell": 1}, "mean_difference": -0.8, "mean_absolute_difference_as_percent_of_the_mean_size": 3.3, "mean_absolute_difference_in_changes_between_members_as_percent_of_their_mean_size": null}, "HSE06 against r²SCAN": {"on_each_member's_sign": {"agree": 2, "disagree": 0}, "on_each_pair's_order": {"agree": 0, "disagree": 0, "too_close_to_tell": 1}, "mean_difference": 3.05, "mean_absolute_difference_as_percent_of_the_mean_size": 12.7, "mean_absolute_difference_in_changes_between_members_as_percent_of_their_mean_size": null}}}, {"quantity": "the mean over a film of ¹H's isotropic coupling at an H that isn't a hydroxyl's at charge 0 (with a neutral H atom or a hole on O), in MHz", "methods_and_checks": ["Plane-wave PAW DFT in VASP 6.6.1, with the potentials In_d, Ga_d_GW, Zn, O and H, at 450 eV, in a periodic amorphous cell of about 72 metal atoms, made self-consistent at the one k-point (¼, ¼, ¼). Each run begins with a rough one in PBEsol, which in a charged cell gives a BRMIX warning, as it starts from neutral atoms. Every run is a single point at a structure that r²SCAN relaxed in our DFT code, in a cell that a learned potential had quenched. A defect's structure is a minimum from a search about one site. It needn't be the lowest there, nor its charge the stable one. The cell has one defect for about 100 O, and a uniform background cancels any charge. Its O are matched to the perfect film's by the least movement, which also names any vacant site, and a distance from the defect is from the nearest of that site and its H. r²SCAN and LAK are meta-GGAs, and HSE06 is a screened hybrid. A hyperfine coupling, as ESR or ENDOR sees it, is between the cell's one unpaired electron and a nucleus, with the atoms at rest, scalar relativity and no spin–orbit coupling. It has an isotropic (Fermi contact) part and a dipolar one, and its principal values include both. The core's polarisation is included for O, and left out for the metals. The nuclear g-factors are 5.586 for ¹H, −0.758 for ¹⁷O, 1.231 for ¹¹⁵In, 1.344 for ⁶⁹Ga and 0.350 for ⁶⁷Zn, from PySCF's table. An atom's spin is that within its own sphere, so the atoms' spins add up to less than one, and H's small sphere holds only about 37% of a neutral H atom's. The spread is the share of the atoms over which the spin lies, by the participation ratio of their spins' sizes. The pattern's standard deviation is that in field of all the ESR lines together, resolved splittings included, from the couplings of all the cell's In, Ga and H, taken as those isotopes, over all directions, at a g of 2 and in a much greater field. It isn't one line's width, and where one nucleus gives most of it, ESR may see separate lines. In, Ga and Zn count as bonded to O within 2.65, 2.35 and 2.5 Å, and to H within 2.45, 2.2 and 2.25, and H to O within 1.3. Such a form is almost never the stable one, and many sites have none. Of about 2,100, 99% lay over the mean of the two neighbouring charges in HSE06, and a neutral H atom by 1.7 to 3.2 eV. In eight small radicals in r²SCAN, each element's largest principal values were on average within 3% of those of PySCF with all electrons. In another, whose spin lies in a p orbital of O, r²SCAN's isotropic part there was 50% too large, and HSE06's 4%. At a Zn with spin in its d shell, the core's term that is left out can exceed the isotropic coupling. In six defects' cells in r²SCAN, four k-points moved the largest isotropic coupling by at most 3%, though in three the gap closed, so a larger cell, which wasn't tried, might not hold the electron so. LAK's and HSE06's values are at r²SCAN's structure, and would differ at their own. No second code has repeated a film. Against the largest principal values at ten nuclei, of interstitial Zn in ZnSe, H in CaF₂, muonium in MgO and the radicals ZnH, GaO and InO, HSE06's median miss was 5%, with eight within 30%, which passes our bars of 15% and three quarters. r²SCAN's was 5%, and LAK's 6%. But the only Ga and In among them, in GaO and InO, were 46 and 68% too small in HSE06, 30 and 44% in r²SCAN, and 10 and 12% in LAK. We found no measured coupling of a vacancy, or in a film. Sites with no such form, which can be most of them, give no value. Two sites that lead to one form count once, and a quantity is over those that have it in all its methods. The methods share their atoms, so they can agree on a difference that is only the sample's scatter."], "members": [{"member": "In:Ga:Zn = 2:1:1, cooled at 10 K/ps", "note": "Over 5 values, with a standard error of about 91. In 2, the form relaxes to another structure in HSE06, and ionises.", "r²SCAN": 789.0, "LAK": 768.0, "HSE06": 899.0}, {"member": "In:Ga:Zn = 1:2:1, cooled at 10 K/ps", "note": "Over 9 values, with a standard error of about 46. In 1, the form relaxes to another structure in HSE06, and ionises. In 3, the form relaxes to another structure in HSE06.", "r²SCAN": 1025.0, "LAK": 1019.0, "HSE06": 1072.0}], "agreement": {"margin": 129.0, "all methods": {"on_each_member's_sign": {"agree": 2, "disagree": 0}, "on_each_pair's_order": {"agree": 1, "disagree": 0}}, "LAK against r²SCAN": {"on_each_member's_sign": {"agree": 2, "disagree": 0}, "on_each_pair's_order": {"agree": 1, "disagree": 0}, "mean_difference": -13.5, "mean_absolute_difference_as_percent_of_the_mean_size": 1.5, "mean_absolute_difference_in_changes_between_members_as_percent_of_their_mean_size": 6.4}, "HSE06 against r²SCAN": {"on_each_member's_sign": {"agree": 2, "disagree": 0}, "on_each_pair's_order": {"agree": 1, "disagree": 0}, "mean_difference": 78.5, "mean_absolute_difference_as_percent_of_the_mean_size": 8.7, "mean_absolute_difference_in_changes_between_members_as_percent_of_their_mean_size": 26.7}}}]}